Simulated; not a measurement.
{"formula": "NaFeO2", "space_group": "Pna2_1", "property": "relaxed structure and ground state", "method": {"name": "r²SCAN+D4", "program": "dft", "in_general": "The crystal is relaxed with density functional theory in a plane-wave PAW code, using r²SCAN+D4, with spin. That is r²SCAN, a meta-GGA functional, with the D4 correction for dispersion forces. DFT starts from a learned potential's guess (PET-MAD or PET-OMat) where that lies near the starting structure, and from the starting structure too where the guess goes far. A few collinear magnetic orders are tried wherever a moment survives, and the relaxation keeps the starting symmetry unless such an order lowers it. All this is at 0 K, for perfectly ordered crystals, without zero-point energy, spin–orbit coupling or a Hubbard U. D4 adds an attraction between pairs of atoms, whose strength goes by their elements, their numbers of neighbours and their estimated charges, and a term for triples. For many elements the pairs' strength can change abruptly with the number of neighbours, which put steps of up to 40 meV per atom in the energies of their measured crystals as we scaled the cells. Such steps turned up with Be, Na, Mg, K, Ca, Cr, Mn, Fe, Co, Ni, Rb, Sr, Tc, Ru, Pd, In, Sn, Cs, Ba, Eu, Re, Os, Tl and Pb, though seldom with some of them. Smaller ones, of up to about 7 meV per atom, also turned up with some of the other elements, most often Mo and W."}, "notes": ["The dispersion term of r²SCAN+D4 can change abruptly with an atom's number of neighbours. As we scaled measured crystals' cells, this put steps of up to 18 meV per atom in the energies of some with Na, and of up to 39 meV per atom in the energies of some with Fe. We didn't check this crystal or its elements' references for such a step. One could make its cell and energy wrong."], "values": {"volume_Å3_per_atom": 13.87, "density_g_per_cm3": 3.32, "formation_energy_eV_per_atom": -1.817, "band_gap_eV": 2.68, "least_direct_gap_eV": 2.68, "magnetic_order": "antiferromagnetic", "net_spin_moment_μB_per_formula_unit": 0.0, "largest_atomic_spin_moment_μB": 3.55}, "structure": {"cell": {"a": 5.687, "b": 7.167, "c": 5.445}, "sites": [["Na", "4a", 0.0685, 0.1233, 0], ["Fe", "4a", 0.0639, 0.6263, 0.0118], ["O", "4a", 0.0461, 0.5862, 0.3506], ["O", "4a", 0.1189, 0.1643, 0.431]], "relaxed_in": "r²SCAN+D4", "starting_structure": "a measured one from the Crystallography Open Database", "before_relaxation": {"space_group": "Pna2_1", "cell": {"a": 5.672, "b": 7.136, "c": 5.377}, "sites": [["Na", "4a", 0.084, 0.151, 0], ["Fe", "4a", 0.062, 0.63, 0.011], ["O", "4a", 0.043, 0.584, 0.35], ["O", "4a", 0.12, 0.153, 0.438]]}}, "measured": ["Measured at an unlisted temperature: a = 5.672 Å, b = 7.136 Å and c = 5.377 Å (Bertaut et al., Journal de physique, 1964; COD 1008191). The relaxed volume is 2.0% larger. In the measured cell, the relaxed fractional coordinates put every atom within 0.22 Å of its measured place."], "notes_on_the_results": {"notes": ["Relaxed NaFeO₂: space group Pna2_1, 16 atoms in the primitive cell, 13.87 Å³ per atom, 3.32 g/cm³", "Neighbours: Na has 4 O (1 at 2.33, 2 at 2.35 and 1 at 2.38 Å) [NaO₄ tetrahedron, angles 104 to 127°; 1 more O at 3.13 Å]. Fe has 4 O (2 at 1.87 and 2 at 1.88 Å) [FeO₄ tetrahedron]. O1 has 2 Fe at 1.87 Å (127° apart) and 2 Na at 2.33 and 2.35 Å. O2 has 2 Fe at 1.88 Å (126° apart) and 2 Na at 2.35 and 2.38 Å. The shortest Na–Fe distance is 3.29 Å, Na–Na 3.34 Å and Fe–Fe 3.35 Å.", "DFT ends in this structure both from the starting structure and from a learned potential's guess.", "Formation energy: −1.817 eV per atom, from bcc Na (space group Im-3m), ferromagnetic bcc Fe (space group Im-3m) and O₂ molecules.", "Magnetism: antiferromagnetic, with no net moment. Spins are opposed in all of the Fe–Fe pairs at 3.35 Å. The spins form alternating (010) layers, 1.8 Å apart. The moments within atomic spheres, whose radii are about 0.4 of each atom's shortest bond and so grow with it, are Fe ±3.55 μB.", "This is the lowest state found from 14 collinear starts. On the structure relaxed from parallel spins, rougher runs with fewer k-points give the states these energies in meV per Fe, by the share of Fe–Fe pairs that are opposed: this order (all at 3.33 Å, all at 3.37 Å and all at 6.13 Å), −371; all at 3.33 Å, half at 3.37 Å and half at 6.13 Å, −285; half at 3.33 Å, all at 3.37 Å and none at 6.13 Å, −283; half at 3.33 Å, all at 3.37 Å and all at 6.13 Å, −282; parallel, 0. With each relaxed and with the full k-points, this state lies 398 meV per Fe below parallel spins. The list leaves out further states, from −195 up.", "Band gap (r²SCAN+D4): 2.68 eV, direct, at the zone-boundary point k = (0.5, 0.5, 0.5). The valence bands are as high at the zone-boundary point k = (0, 0.5, 0.5), to within 0.01 eV. Here k is in the reciprocal axes of the conventional cell."]}, "run_times": {"this_calculation": ["r²SCAN+D4 single point, 15 runs: from 5 s (16 atoms, 36 k-points, light settings) to 17 s (16 atoms, 48 k-points, spin-polarised) on 4 vCPUs (AMD EPYC), summing to 2.9 min.", "r²SCAN+D4 single point, 5 runs (spin-polarised): from 6 s (32 atoms, 18 k-points, light settings) to 19 s (16 atoms, 200 k-points) on 16 vCPUs, summing to 57 s.", "r²SCAN+D4 relaxation, 3 runs (16 atoms, spin-polarised): from 10 s (36 k-points, 5 steps) to 19 s (48 k-points, 6 steps) on 16 vCPUs, summing to 42 s.", "r²SCAN+D4 single point with band energies, 2 runs (16 atoms, 200 k-points, spin-polarised): 18 s (bands at 39 k-points) and 40 s (bands at 101 k-points) on 16 vCPUs.", "Together these used 54 vCPU-minutes."]}}